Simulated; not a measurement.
{"formula": "CoPt5", "space_group": "C2/m", "property": "electric field gradients and quadrupole couplings", "method": {"name": "r²SCAN", "program": "dft", "known_error": "These runs use the DFT code's usual PAW data, as the ground state did."}, "notes": ["The gradients are for atoms at rest. Vzz is the tensor's principal value of largest size. A coupling is the size of eQVzz/h, for the isotope's tabulated quadrupole moment Q (Stone, IAEA, INDC(NDS)-0833, 2021). A site's number counts its element's sites in the structure's order.", "Spin–orbit coupling is left out, which can move the gradients at and beside Pt. In our tests it moved some heavy elements' by next to nothing, and Bi's in Bi₂Se₃ by over half.", "The gradients are those of the magnetic state, whose order, uneven filling of the orbitals or slight distortion can give a site a gradient or an asymmetry that the structure's symmetry forbids. Where it makes a site's atoms differ, the largest is given. An NQR line leaves out the hyperfine field of that order, which would split it.", "The remaining notes are on the crystal's structure and ground state.", "r²SCAN puts the magnetic metals Cr, Fe and Co too low in energy beside many of their compounds, so one that has been made can seem unstable, most of all where that element is among its competing phases.", "r²SCAN can give a metal moments that are too large, or that the real one lacks, and can choose the wrong order."], "caution": "Some of these results are doubtful; see the notes after them.", "values": {"sites": {"Co": {"Vzz_1e21_V_per_m2": 5.59, "asymmetry": 0.21, "isotope": "59Co", "quadrupole_coupling_size_MHz": 56.8, "highest_NQR_line_MHz": 12.1}, "Pt1": {"Vzz_1e21_V_per_m2": 2.07, "asymmetry": 0.27, "Vzz_axis": "towards a neighbouring Co"}, "Pt2": {"Vzz_1e21_V_per_m2": -1.53, "asymmetry": 0.43, "Vzz_axis": "at 35° to its shortest bond (to Pt)"}, "Pt3": {"Vzz_1e21_V_per_m2": 1.67, "asymmetry": 0.29, "Vzz_axis": "at 31° to its shortest bond (to Co)"}}}, "structure": {"cell": {"a": 12.019, "b": 2.758, "c": 5.509, "beta": 103.44}, "sites": [["Co", "2a", 0, 0, 0], ["Pt", "2c", 0, 0, 0.5], ["Pt", "4i", 0.3357, 0, 0.1648], ["Pt", "4i", 0.3397, 0, 0.6752]], "relaxed_in": "r²SCAN", "starting_structure": "a calculated one from the Alexandria database"}, "ground_state": {"method": "r²SCAN", "program": "dft", "energy_above_hull_meV_per_atom": 12, "magnetic_order": "ferromagnetic"}, "notes_on_the_results": {"notes": ["At Pt1, a coarser mesh of k-points changes the gradient by 23%.", "At Pt2, a coarser mesh of k-points changes the gradient by 16%.", "At Pt3, a coarser mesh of k-points changes the gradient by 19%.", "The gradient at Pt1, Pt2 and Pt3 is what is left of large parts that cancel.", "At Co, a coarser mesh of k-points may change the gradient by up to a quarter, or by 0.04 × 10²¹ V/m² where it is small.", "We haven't compared a gradient at Pt1, Pt2 and Pt3 with measurement, so the known error doesn't cover it."]}, "run_times": {"this_property": ["r²SCAN single point with electric field gradients (6 atoms, 4,500 k-points, spin-polarised): 7.1 min on 16 vCPUs (Intel Xeon).", "r²SCAN single point with electric field gradients on a coarser k-mesh as a check (6 atoms, 2,304 k-points, spin-polarised): 63 s on 16 vCPUs (Intel Xeon).", "Together these used 2.2 vCPU-hours."]}}